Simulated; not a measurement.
{"formula": "NaNpSnBr6", "space_group": "P-31c", "property": "Mössbauer parameters", "of": {"nucleus": "119Sn"}, "method": {"name": "r²SCAN", "program": "dft", "known_error": "In our tests its isomer shifts missed 27 measured ones by 0.12 mm/s on average, and its splittings were typically a quarter off, and too large for tin(II)."}, "notes": ["The parameters are for atoms at rest. Velocities are for the γ ray of 23.87 keV. They are calculated without the U, on the structure and in the magnetic order that r²SCAN+U gave. The splitting has the sign of eQVzz, for the excited level's tabulated quadrupole moment Q of −132 mb (Stone, IAEA, INDC(NDS)-0833, 2021).", "The hyperfine field rests on the calculated magnetic order, leaves out its orbital and dipolar parts, and isn't given as a value. At Sb in Pd₂MnSb it was 15% too large (Phys. Rev. C 13, OSTI 7362589).", "The isomer shift is against CaSnO₃ or SnO₂, from the density at the nucleus by a straight line that is fitted to the measured shifts of 27 sites. How well it ranks similar crystals hasn't been tested.", "Spin–orbit coupling is left out, which can move the gradients at and beside Np and Sn. In our tests it moved some heavy elements' by next to nothing, and Bi's in Bi₂Se₃ by over half.", "The gradients are those of the magnetic state, whose order, uneven filling of the orbitals or slight distortion can give a site a gradient or an asymmetry that the structure's symmetry forbids.", "The remaining notes are on the crystal's structure and ground state.", "The ground state's moments on neptunium are the spins alone, without the orbital moments that spin–orbit coupling brings. The real moments on neptunium, and their order, may be quite different, or they may vanish.", "With spin–orbit coupling a gap in r²SCAN+U is usually too narrow, so it needn't be nearer the real one than the gap without.", "r²SCAN+U can choose the wrong magnetic order, or give one to a crystal that really has none."], "caution": "The crystal's structure or ground state is in some doubt; see the notes after the results.", "structure": {"cell": {"a": 7.344, "c": 13.192}, "sites": [["Na", "2c", "1/3", "2/3", 0.25], ["Np", "2d", "2/3", "1/3", 0.25], ["Sn", "2b", 0, 0, 0], ["Br", "12i", 0.0052, 0.3448, 0.6239]], "relaxed_in": "r²SCAN+U (U = 1 eV on Np)", "starting_structure": "a calculated one from the Alexandria database"}, "values": {"sites": {"Sn": {"isomer_shift_mm_per_s": 4.24, "quadrupole_splitting_mm_per_s": -0.04, "Vzz_1e21_V_per_m2": 0.54, "asymmetry": 0, "Vzz_axis": "along c", "contact_hyperfine_field_T": null}}}, "ground_state": {"method": "r²SCAN+U", "program": "dft", "energy_above_hull_meV_per_atom": 42, "magnetic_order": "ferromagnetic", "kind_of_order_is_decided_in_this_method": false}, "notes_on_the_results": {"notes": ["At Sn the calculation gives a contact hyperfine field of −3.4 T, counted as positive along the crystal's net spin moment.", "By Löwdin's projections, Sn's valence shell holds 1.96 s and 1.36 p electrons, of which the p orbital along the axis of Vzz holds 0.45 electrons, and the two across it 0.45 each on average. These counts move charge from anions to cations, so they compare only between sites with like neighbours, and to about 0.03 electron. In our tests an imbalance of under 0.2 electron followed the gradient poorly. In a few test crystals an s electron was worth about +3.6 mm/s of shift, and a p electron −0.4.", "The remaining notes are on the crystal's structure and ground state.", "The magnetic order is undecided, since the lowest states are too close to rank with confidence. The spins lie 7.3 Å or more apart and hardly couple, so they would be paramagnetic at all but the lowest temperatures.", "The gap depends on the order: in r²SCAN+U and on the same k-points, another state, with opposed spins and no net moment, has a gap that is 0.11 eV wider.", "The electrons with a U may settle in several states, and this is the lowest that a search found in this cell."]}, "run_times": {"this_property": ["r²SCAN single point (18 atoms, 18 k-points, spin-polarised): 91 s on 4 vCPUs (Intel Xeon).", "r²SCAN single point, 2 runs (18 atoms, 75 k-points, spin-polarised): 31 to 34 s each on 16 vCPUs (Intel Xeon).", "r²SCAN single point with electric field gradients (18 atoms, 75 k-points, spin-polarised): 41 s on 16 vCPUs (Intel Xeon).", "Together these used 34 vCPU-minutes."]}}